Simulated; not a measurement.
{"formula": "Cd2NpI8", "space_group": "C2/m", "property": "Bader charges", "method": {"name": "r²SCAN+rVV10, with Bader's analysis of the density", "program": "our DFT code", "known_error": "In our tests on over 100 crystals, our DFT code's and VASP's mean charges of an element differed by 0.01 e in the median, and by about 0.3 e at most, in perchlorates, where our DFT code's match a calculation with all the electrons."}, "notes": ["A Bader charge is not an oxidation state: in a salt it's usually smaller, and in an alloy it also counts how the atoms share the space.", "Our own script averages the atoms' charges, and gives any maximum of the density on a bond between two like atoms of a non-metal or metalloid to those atoms.", "The values leave out spin–orbit coupling.", "The remaining notes are on the crystal's structure and ground state.", "A partly filled 5f shell has several states in r²SCAN, and a calculation can end in one that is up to 0.1 eV per atom above the lowest, with another gap and another ranking of the magnetic orders.", "The ground state's moments on neptunium are the spins alone, without the orbital moments that spin–orbit coupling brings. The real moments on neptunium, and their order, may be quite different, or they may vanish.", "r²SCAN puts the filled 5f levels of neptunium too high and the empty ones too low, so the real gap may be much wider than r²SCAN's, as it was by 1.5 to 2 eV in our tests of three dioxides.", "r²SCAN+rVV10 can choose the wrong magnetic order, or give one to a crystal that really has none."], "caution": "The crystal's structure or ground state is in some doubt; see the notes after the results.", "values": {"mean_charges_e": {"Cd": 0.8, "Np": 1.9, "I": -0.44}, "mean_basin_volumes_Å3": {"Cd": 22.7, "Np": 21.3, "I": 49.0}}, "structure": {"cell": {"a": 15.253, "b": 8.534, "c": 7.079, "beta": 90.82}, "sites": [["Cd", "4i", 0.1771, 0, 0.606], ["Np", "2a", 0, 0, 0], ["I", "4i", 0.1751, 0, 0.205], ["I", "4i", 0.3451, 0, 0.7226], ["I", "8j", 0.0725, 0.2512, 0.7482]], "relaxed_in": "r²SCAN+rVV10", "starting_structure": "a calculated one from the Alexandria database"}, "ground_state": {"method": "r²SCAN+rVV10", "program": "our DFT code", "energy_above_hull_meV_per_atom": 74, "magnetic_order": "antiferromagnetic", "kind_of_order_is_decided_in_this_method": false}, "notes_on_the_results": {"notes": ["The remaining notes are on the crystal's structure and ground state.", "The ground state's band edges weren't searched for again with spin–orbit coupling, so its gap with that may be too wide."]}, "run_times": {"this_property": ["Our DFT code, r²SCAN+rVV10 single point with Bader charges (22 atoms, 48 k-points, spin-polarised): 6.2 min on 16 vCPUs (Intel Xeon)."]}}